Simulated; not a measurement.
{"formula": "BiSb3Te6", "space_group": "R-3m", "property": "vacancy", "of": {"defect": "Bi vacancy", "charge": 0}, "method": {"name": "r²SCAN+rVV10 supercell, relaxed in a fixed cell", "program": "dft", "known_error": "In 25 pure metals the vacancy's energy was 0.3 eV from the measured one on average and up to 1.1 eV off, and five vacancies other than O's in compounds with a gap were 0.2 to 1.1 eV too low; no alloy or metallic compound was checked, and of magnetic compounds only two oxides, whose O vacancies were 0.3 and 0.9 eV too high."}, "notes": ["It is in a supercell of 60 atoms that repeats every 11.5 Å.", "In the compound the chemical potential of Bi is at most its element's, and wherever it is lower, the vacancy costs less by as much.", "This functional tends to spread holes that may really be localised, with a distortion and a deep level, and no starting structure was made to localise a single one.", "Only the neutral defect was calculated, though in a crystal with a gap a charged one may cost less.", "The values leave out spin–orbit coupling.", "The remaining notes are on the crystal's structure and ground state.", "The ground state's band edges weren't searched for again with spin–orbit coupling, so its gap with that may be too wide. The ground state's two gaps alone don't show whether spin–orbit coupling has inverted the bands.", "Without spin–orbit coupling, the gap in r²SCAN+rVV10 of a compound of Pb, Bi or Po can be far wider than the real one, as it is in PbTe and Bi₂Te₃.", "With spin–orbit coupling a gap in r²SCAN+rVV10 is usually too narrow, unless the bands are inverted, so it needn't be nearer the real one than the gap without."], "caution": "Some of these results are doubtful; see the notes after them.", "structure": {"cell": {"a": 8.628, "c": 31.106}, "sites": [["Bi", "6c", 0, 0, 0.3984], ["Sb", "18h", 0.1659, 0.8341, 0.9363], ["Te", "3a", 0, 0, 0], ["Te", "6c", 0, 0, 0.2162], ["Te", "9e", 0.5, 0, 0], ["Te", "18h", 0.1621, 0.8379, 0.1192]], "relaxed_in": "r²SCAN+rVV10", "starting_structure": "an ordered model of a disordered alloy, made by putting other elements into a structure from the Materials Project or the Crystallography Open Database and relaxing it with the learned potential PET-OMat"}, "values": {"formation_energy_with_its_atom_put_in_its_element_eV": 1.05, "the_same_with_no_atom_moved_eV": 1.65, "element_as": "rhombohedral Bi (space group R-3m)", "change_of_net_moment_muB": null}, "ground_state": {"method": "r²SCAN+rVV10", "program": "dft", "energy_above_hull_meV_per_atom": 0, "magnetic_order": "none"}, "notes_on_the_results": {"notes": ["Relaxing moves the nearest atoms: 6 Te by 0.10 Å inwards on average.", "It has no moment in this cell, where both spins share an odd number of electrons equally, though a lone vacancy would have at least one unpaired. The crystal's gap in r²SCAN+rVV10 is 0.37 eV, and the vacancy leaves 3.0 holes in the valence band or near it. Electrons or holes crowd the band of so small a cell, and an estimate of that, 0.94 eV, has been taken off the energy. Even so, the vacancy's energy can lie 0.5 eV from a lone one's.", "A learned potential (PET-OMat) gave DFT its first guess, and found no other low minimum by pushing the atoms around this vacancy. Three further starting structures for DFT had a new bond between two of the vacancy's anions. Those gave no clearly lower form."]}, "run_times": {"this_property": ["The learned potential PET-OMat, relaxations of a supercell with a vacancy (59 atoms, 1 defect position): 31 s on 16 vCPUs (AMD EPYC).", "r²SCAN+rVV10 relaxation in a fixed cell, 5 runs (6 k-points): from 73 s (60 atoms, 6 steps) to 1.9 min (59 atoms, 9 steps) on 16 vCPUs (AMD EPYC), summing to 7.9 min.", "r²SCAN+rVV10 single point, 11 runs: from 16 s (20 atoms, 72 k-points) to 91 s (59 atoms, 24 k-points) on 16 vCPUs (AMD EPYC), summing to 12 min.", "r²SCAN+rVV10 single point (20 atoms, 18 k-points): 21 s on 4 vCPUs (AMD EPYC).", "Together these used 5.5 vCPU-hours.", "Its runs, timed or not, include those on the perfect crystal, but not any shared ones behind its element's energy."]}}